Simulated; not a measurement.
{"formula": "Ca6PtP2", "space_group": "P-62m", "property": "a calculation that gave no result", "of": {"calculation": "magnetocrystalline anisotropy", "settings": {"functional": "r2SCAN", "self-consistent": false}}, "method": {"name": "magnetocrystalline anisotropy, for the crystal as relaxed in r²SCAN+rVV10", "program": "dft"}, "caution": "The crystal's structure or ground state is in some doubt; see the notes after the results.", "structure": {"cell": {"a": 7.703, "c": 4.424}, "sites": [["Ca", "3f", 0.4137, 0, 0], ["Ca", "3g", 0.7425, 0, 0.5], ["Pt", "1a", 0, 0, 0], ["P", "2d", "1/3", "2/3", 0.5]], "relaxed_in": "r²SCAN+rVV10", "starting_structure": "a calculated one from the Alexandria database"}, "ground_state": {"method": "r²SCAN+rVV10", "program": "dft", "energy_above_hull_meV_per_atom": 70, "magnetic_order": "ferromagnetic", "kind_of_order_is_decided_in_this_method": false}, "notes_on_the_results": {"notes": ["The anisotropy is not settled, since the spins' response to spin–orbit coupling could not be solved.", "The remaining notes are on the crystal's structure and ground state.", "The magnetic order is undecided, since a rougher run with opposed spins, which are slight within the atomic spheres, ended near or below parallel spins and wasn't followed up. DFT often gives a metal weak moments that the real one lacks, so this one's may not be real."]}, "run_times": {"this_calculation": ["r²SCAN single point with force-theorem magnetic anisotropy, stopped by an error (9 atoms, 225 k-points, spin-polarised): 39 s on 16 vCPUs (AMD EPYC)."]}}